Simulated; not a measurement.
{"formula": "Ni3(P2O7)2", "space_group": "P-1", "property": "magnetic ground state among collinear orders", "method": {"name": "r²SCAN+U+rVV10 (U = 2.4 eV on Ni)", "program": "dft", "known_error": "On oxides and halides with a U in our tests, it told rightly whether a magnet has a net moment or is an antiferromagnet in 158 of 184, missed measured ordered moments by 0.3 μB on average, and gave an order to 10 of 11 that really have none. Its competing phases and elements may have used any of our builds. Put on one zero, their energies agreed within 0.13 meV per atom in nine of ten, but about one magnetic run in fifty ended in another state."}, "notes": ["The moments are spins alone, and a site's is that within a sphere whose radius is about 0.4 of its atom's shortest bond.", "A label such as Ni1 counts that element's sites, in the structure's order.", "In our tests on oxides, the gap in r²SCAN with a U missed measured ones by 0.5 eV on average, and was about as often too wide as too narrow."], "caution": "Some of these results are doubtful; see the notes after them.", "structure": {"cell": {"a": 5.177, "b": 6.267, "c": 15.379, "alpha": 84.56, "beta": 78.77, "gamma": 72.87}, "sites": [["Ni", "2i", -0.0057, 0.1925, 0.3182], ["Ni", "2i", 0.1845, 0.7959, 0.0979], ["Ni", "2i", 0.2622, 0.4284, 0.8264], ["P", "2i", 0.1251, 0.6664, 0.3005], ["P", "2i", 0.291, 0.2913, 0.0422], ["P", "2i", 0.4012, 0.8888, 0.8176], ["P", "2i", 0.3949, 0.3206, 0.4272], ["O", "2i", 0.0545, 0.4823, 0.7111], ["O", "2i", -0.0451, 0.891, 0.3347], ["O", "2i", 0.1045, 0.5027, 0.0883], ["O", "2i", 0.1557, 0.1068, 0.0529], ["O", "2i", 0.2048, 0.1222, 0.8348], ["O", "2i", 0.2698, 0.7407, 0.7787], ["O", "2i", 0.2965, 0.7453, 0.581], ["O", "2i", 0.2707, 0.1529, 0.3998], ["O", "2i", 0.2599, 0.365, 0.5238], ["O", "2i", 0.3238, 0.6829, 0.2138], ["O", "2i", 0.3188, 0.0998, 0.2292], ["O", "2i", 0.3191, 0.5472, 0.369], ["O", "2i", 0.4158, 0.3404, 0.9467], ["O", "2i", 0.4375, 0.7814, 0.9142]], "relaxed_in": "r²SCAN+U+rVV10 (U = 2.4 eV on Ni)", "starting_structure": "a calculated one from the Materials Project"}, "values": {"magnetic_order": "antiferromagnetic", "kind_of_order_is_decided_in_this_method": true, "net_moment_μB_per_formula_unit": 0.0, "site_moments_μB": {"Ni1": [1.39, -1.39], "Ni2": [1.7, -1.7], "Ni3": [1.73, -1.73], "O1": [0.07, -0.07], "O2": [0.07, -0.07], "O3": [0.05, -0.05], "O7": [0.08, -0.08], "O8": [0.25, -0.25], "O9": [0.47, -0.47], "O10": [0.05, -0.05], "O11": [0.04, -0.04]}, "list_of_orders": [{"order": "the ground state's order (spins opposed in none of the Ni2–Ni3 pairs at 3.04 Å, all at 3.18 Å, all of the Ni1–Ni3 pairs at 3.27 Å, none of the Ni2–Ni2 pairs at 4.14 Å and none of the Ni1–Ni1 pairs at 5.85 Å)", "energy_meV_per_magnetic_atom": -7.7}, {"order": "spins opposed in none of the Ni2–Ni3 pairs at 3.04 Å, all at 3.18 Å, all of the Ni1–Ni3 pairs at 3.27 Å, all of the Ni2–Ni2 pairs at 4.14 Å and none of the Ni1–Ni1 pairs at 5.85 Å", "energy_meV_per_magnetic_atom": -7.3}, {"order": "spins opposed in none of the Ni2–Ni3 pairs at 3.04 Å, all at 3.18 Å, none of the Ni1–Ni3 pairs at 3.27 Å, all of the Ni2–Ni2 pairs at 4.14 Å and none of the Ni1–Ni1 pairs at 5.85 Å", "energy_meV_per_magnetic_atom": -6.1}, {"order": "parallel spins", "energy_meV_per_magnetic_atom": 0}, {"order": "spins opposed in all of the Ni2–Ni3 pairs at 3.04 Å, all at 3.18 Å, all of the Ni1–Ni3 pairs at 3.27 Å, all of the Ni2–Ni2 pairs at 4.14 Å and none of the Ni1–Ni1 pairs at 5.85 Å", "energy_meV_per_magnetic_atom": 1.6}]}, "ground_state": {"method": "r²SCAN+U+rVV10", "program": "dft", "energy_above_hull_meV_per_atom": 113}, "notes_on_the_results": {"notes": ["By their coarse meshes of k-points, the list's energies can be several meV off.", "The crystal's relaxation moved far from the starting structure.", "Spins are parallel out to 3.04 Å, and opposed in all of the Ni2–Ni3 pairs at 3.19 Å and in all of the Ni1–Ni3 pairs at 3.26 Å.", "This is the lowest state found from 46 collinear starts. The list's distances and energies, per Ni, are from rougher runs with fewer k-points, on the structure relaxed from parallel spins. With the two compared states relaxed and with the full k-points, this state lies 9.3 meV per Ni below parallel spins. The list leaves out further states, from −5.9 up.", "The electrons with a U may settle in several states, and this is the lowest that a search found in this cell."]}}